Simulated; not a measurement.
{"fragment": "RuO3", "formula": "RuO3", "face": "Ru(0001)", "about": "Part of a network of reactions for the thermal atomic layer deposition of Ru on itself. The slab was cut from the crystal at rev-vdW-DF2's lattice (a = 2.711, c = 4.276 Å), and is 6.4 Å thick, with its lowest 50% of atoms held. In rev-vdW-DF2's tests of this slab with Cl, CO and an adatom, a finer k-mesh than the energies' moved an energy of adsorption by up to 0.01 eV (0.5%), a wider cell (where the site was the same) by 0.01 eV (0.6%), and more held layers by 0.07 eV (3.3%), where the percentages are of those energies' mean size.", "method": "Plane-wave PAW DFT. rev-vdW-DF2 made the structures and vibrations, from starts that learned potentials proposed, and r²SCAN+rVV10, optB88-vdW and RPBE are single points on those structures. optB88-vdW is close kin to rev-vdW-DF2, so their agreement shows little, and RPBE has no dispersion, so it binds large fragments too weakly. A star marks what is adsorbed. Each fragment is alone in its cell on a clean face, where a film that grows is crowded and rough. Energies are electronic, with no zero-point energy unless they say so. The slab is Ru64, with its lowest 32 atoms held, in a cell of 1.02 nm² by 22.5 Å, with a dipole correction. Its k-mesh is 2×2 shifted for structures and 3×3 shifted for energies, which are extrapolated from a Gaussian smearing of 0.2 eV. Each energy had a search for lower electronic states. rev-vdW-DF2's also tested for a magnet, and the other methods have spin only where it found one. Free molecules and solids were relaxed in rev-vdW-DF2 too, in cells and meshes of their own, and each method has one cutoff for them and the slab. Atoms count as bonded within 1.22 times the sum of their covalent radii plus 0.1 Å, and hollows of different stacking aren't told apart. Wavenumbers are with the slab held still, so by the reduced mass the stretch of a bond to one of its atoms is too low, by up to about half where that atom is much the lighter.", "search": "The learned potential PET-MAD relaxed 56 starts, which were made by docking it at random sites. It then tried 32 changes to the lowest. Another learned potential relaxed 96 more starts. DFT relaxed 5 of the proposed structures.", "known_errors": ["Against 9 binding energies of H, O and small molecules on Ru, Rh and Ir, derived from measurements, the mean absolute error was 0.33 eV (29% of the mean size) in rev-vdW-DF2, 0.49 (43%) in r²SCAN+rVV10, 0.33 (29%) in optB88-vdW and 0.29 (25%) in RPBE. In rev-vdW-DF2, all of them were too strong. RPBE's error is mostly that of NH₃ and two alkanes, which it binds too weakly or not at all. In rev-vdW-DF2, 7 differences between them of over 0.2 eV (0.61 on average) were 25% off, and 100% had the right sign. So rev-vdW-DF2 missed our pass mark (0.2 eV and 25%, with differences under 50% off and 85% right in sign). Trends between faces are barely tested. No measured case had a halogen, a precursor or a large ligand, or was on Mo or a compound.", "In all 26 whole reactions that were checked against tabulated enthalpies (of metal halides, carbonyls and RuO₄), all four methods put the way from the gaseous precursor to the film too far uphill, by a mean 1.6 to 1.9 eV a molecule (47% to 57% of the mean size). Their spread doesn't show this error, and how it's shared among the steps is unknown.", "A random 75 early fragments were searched again, about three times as hard and from another seed. In rev-vdW-DF2 that found a state over 0.1 eV lower (3% of a mean formation energy) in 6 of them, by at most 0.8 eV. The larger ones among them had had about 50 to 65 starts on PET-MAD, where later ones have 112."], "first_starts_that_became_something_else_on_PET-MAD": {"RuO2* + O*": 10, "RuO* + 2 O*": 2}, "adsorption_energy_eV": {"reaction": "RuO3(g) → RuO3*", "rev-vdW-DF2": -4.93, "r²SCAN+rVV10": -5.59, "optB88-vdW": -4.88, "RPBE": -3.56, "range": "2.03 eV, 43% of their mean size (0.71 eV without RPBE)", "signs": "agree"}, "formation_energy_eV": {"reaction": "Ru(solid) + 3 H2O(g) → RuO3* + 3 H2(g)", "rev-vdW-DF2": 1.12, "r²SCAN+rVV10": 1.11, "optB88-vdW": 0.88, "RPBE": 1.96, "range": "1.08 eV, 85% of their mean size (0.24 eV without RPBE)", "signs": "agree"}, "desorption": {"about": "Whole, by detailed balance with an ideal gas, assuming that every collision sticks with no barrier, on 15 sites a nm². It may react sooner. The adsorbate's atoms vibrate harmonically on a rigid slab, with imaginary modes and those under 50 cm⁻¹ raised to that, which understates the entropy of what is loosely bound.", "°C": [200, 300, 400], "rev-vdW-DF2_zero_point_change_on_adsorbing_eV": 0.05, "free_energy_of_adsorption_at_10_Pa_eV": {"rev-vdW-DF2": [-3.49, -3.21, -2.92], "r²SCAN+rVV10": [-4.16, -3.87, -3.59], "optB88-vdW": [-3.44, -3.15, -2.87], "RPBE": [-2.12, -1.84, -1.55]}, "log10_rate_constant_per_s": {"rev-vdW-DF2": [-33.4, -24.4, -18.1], "r²SCAN+rVV10": [-40.5, -30.3, -23.1], "optB88-vdW": [-32.8, -23.9, -17.7], "RPBE": [-18.8, -12.4, -7.9], "range": [21.7, 17.9, 15.2], "range_without_RPBE": [7.7, 6.4, 5.4]}}, "in_rev-vdW-DF2": {"bonded": "Ru to 3 Ru; O to 1 Ru (×3)", "bonds_to_the_slab_Å": {"Ru1–Ru(s)": [2.58, 2.58, 2.58], "O2–Ru(s)": [2.01], "O3–Ru(s)": [2.01], "O4–Ru(s)": [2.01]}, "own_bonds_Å": {"Ru1–O2": 1.81, "Ru1–O3": 1.81, "Ru1–O4": 1.81}, "bader_charge_e": -1.12, "bader_charges_e": {"Ru1": 1.24, "O2": -0.78, "O3": -0.79, "O4": -0.78}, "work_function_eV": {"clean": 5.3, "with_it": 5.38}, "d_band_centre_of_the_bonded_atoms_when_clean_eV": -1.46, "largest_move_of_a_slab_atom_Å": 0.17, "wavenumbers_cm-1": "106 106 109 215 218 219 383 383 390 698 698 715", "poses_and_their_eV_above_it_on_the_structures_mesh": [["Ru to 3 Ru; O to 1 Ru (×3)", 0.0], ["Ru to 3 Ru; O to 1 Ru (×3)", 0.28], ["Ru to 3 Ru; O to 1 Ru (×2); O to 2 Ru", 0.35], ["Ru to 3 Ru; O to 2 Ru; O to 1 Ru (×2)", 0.37], ["Ru to 3 Ru; O to 3 Ru (×2)", 0.48]], "structure_Å": "Ru1 0.00 0.00 2.03; O2 -1.57 -0.91 2.10; O3 1.57 -0.91 2.09; O4 0.00 1.81 2.10; Ru(s) 1.47 -0.85 0.09; Ru(s) -0.01 1.71 0.09; Ru(s) -1.48 -0.85 0.09"}, "run_times": ["a search for a fragment's poses with the learned potential PET-MAD (68 atoms): 134 s on 16 vCPUs (AMD EPYC).", "relaxations with a learned potential, and not DFT (68 atoms): 5 s on one shared H100.", "rev-vdW-DF2 relaxation of a slab, 6 runs (64 to 68 atoms): 29 to 146 s each on 16 vCPUs (AMD EPYC).", "rev-vdW-DF2 single point on a slab, with a search for lower electronic states, 3 runs (64 to 68 atoms): 16 to 310 s each on 16 vCPUs (AMD EPYC).", "r²SCAN+rVV10 single point on a slab, with a search for lower electronic states, 2 runs (64 to 68 atoms): 112 to 130 s each on 16 vCPUs (AMD EPYC).", "optB88-vdW single point on a slab, with a search for lower electronic states, 2 runs (64 to 68 atoms): 32 to 46 s each on 16 vCPUs (AMD EPYC).", "RPBE single point on a slab, with a search for lower electronic states, 2 runs (64 to 68 atoms): 24 to 29 s each on 16 vCPUs (AMD EPYC).", "rev-vdW-DF2 force constants of an adsorbate by finite differences in the DFT code (68 atoms): 232 s on 16 vCPUs (AMD EPYC)."]}